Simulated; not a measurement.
{"formula": "Ta2NiS5", "space_group": "Cmcm", "property": "band gap", "method": {"name": "HSE06, without phonons or spin–orbit coupling, but for the values that name the coupling", "program": "dft", "known_error": "In our tests on eight compounds of Cr, Fe, Co or Ni without moments, HSE06's gap was always wider than the measured one, by 0.5 to 2.3 eV, about as much as it lay above plain r²SCAN's."}, "notes": ["The change that spin–orbit coupling makes to the gap is from HSE06 made self-consistent with it."], "caution": "The crystal's structure or ground state is in some doubt; see the notes after the results.", "values": {"band_gap_eV": 0.43, "gap_type": "direct", "valence_top_at": "Γ", "conduction_bottom_at": "Γ", "least_direct_gap_eV": 0.43, "band_gap_with_spin_orbit_eV": 0.44, "least_direct_gap_with_spin_orbit_eV": 0.44}, "measured": ["Measured: band gap 0.3 eV (single crystal, 15 K, electronic Raman scattering).", "Measured: band gap 0.27 eV (orthorhombic layered Cmcm, single crystal, infrared spectroscopy).", "Measured: optical gap 0.27 eV (for direct transitions, at an unstated temperature, by infrared spectroscopy, on a single crystal)."], "structure": {"cell": {"a": 3.415, "b": 12.221, "c": 15.107}, "sites": [["Ni", "4c", 0, 0.2003, 0.25], ["Ta", "8f", 0, 0.2777, 0.6092], ["S", "4c", 0, 0.8196, 0.25], ["S", "8f", 0, 0.0862, 0.1368], ["S", "8f", 0, 0.3512, 0.0493]], "relaxed_in": "r²SCAN+rVV10", "starting_structure": "a calculated one from the Materials Project"}, "ground_state": {"method": "r²SCAN+rVV10", "program": "dft", "energy_above_hull_meV_per_atom": 1, "band_gap_eV": 0.0, "band_gap_with_spin_orbit_eV": 0.0, "magnetic_order": "none"}, "notes_on_the_results": {"notes": ["The remaining notes are on the crystal's structure and ground state.", "The ground state's bands, in r²SCAN+rVV10, touch or overlap only slightly, and that functional can close a real gap."]}, "run_times": {"this_property": ["HSE06 single point with band energies, 6 runs (16 atoms): from 22 s (20 k-points, bands at 4 k-points) to 41 s (54 k-points, bands at 5 k-points) on 16 vCPUs (AMD EPYC), summing to 3.2 min.", "HSE06 single point, 3 runs (16 atoms): from 46 s (20 k-points) to 2.1 min (54 k-points) on 16 vCPUs (AMD EPYC), summing to 4.2 min.", "HSE06+SOC single point with band energies, 2 runs (16 atoms, 40 k-points): 2.6 min (bands at 1 k-point) and 3.5 min (bands at 4 k-points) on 32 vCPUs (AMD EPYC).", "Together these used 5.2 vCPU-hours."]}}